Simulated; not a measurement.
{"formula": "Fe3Al2Si", "space_group": "P6_3/mmc", "property": "magnetic ground state among collinear orders", "method": {"name": "r²SCAN", "program": "dft", "known_error": "On metals of V to Ni other than oxides and halides in our tests, it told rightly whether a magnet has a net moment or is an antiferromagnet in 82 of 96, made strong magnets' net moments 14% too large on average, and gave moments to 13 of 22 that have no magnetic order. Its competing phases and elements may have used any of our builds. Put on one zero, their energies agreed within 0.13 meV per atom in nine of ten, but about one magnetic run in fifty ended in another state."}, "notes": ["The moments are spins alone, and a site's is that within a sphere whose radius is about 0.4 of its atom's shortest bond.", "Plain r²SCAN's moments in the antiferromagnetic metals that we tested were about right where the measured ones are large, but 1 to 2 μB too high where those are about 2 μB or less. Plain r²SCAN also gives moments, small or large, to many metals that have no magnetic order."], "caution": "Some of these results are doubtful; see the notes after them.", "structure": {"cell": {"a": 4.834, "c": 7.405}, "sites": [["Fe", "6h", 0.1704, 0.3408, 0.25], ["Al", "4f", "1/3", "2/3", 0.5635], ["Si", "2a", 0, 0, 0]], "relaxed_in": "r²SCAN", "starting_structure": "a calculated one from the Alexandria database"}, "values": {"magnetic_order": "antiferromagnetic", "kind_of_order_is_decided_in_this_method": true, "net_moment_μB_per_formula_unit": 0.0, "site_moments_μB": {"Fe": [2.17, -2.17], "Al": [0.04, -0.04]}, "list_of_orders": [{"order": "the ground state's order (spins opposed in none of the Fe–Fe pairs at 2.37 Å, none at 2.44 Å and all at 3.97 Å)", "energy_meV_per_magnetic_atom": -41}, {"order": "spins opposed in none of the Fe–Fe pairs at 2.37 Å, none at 2.44 Å and half at 3.97 Å", "energy_meV_per_magnetic_atom": -5.1}, {"order": "parallel spins", "energy_meV_per_magnetic_atom": 0}, {"order": "spins opposed in none of the Fe–Fe pairs at 2.37 Å, 2/3 at 2.44 Å and 2/3 at 3.97 Å", "energy_meV_per_magnetic_atom": 59}]}, "ground_state": {"method": "r²SCAN", "program": "dft", "energy_above_hull_meV_per_atom": 0}, "notes_on_the_results": {"notes": ["By their coarse meshes of k-points, the list's energies can be several meV off.", "Spins are parallel out to 2.47 Å, and opposed in all of the Fe–Fe pairs at 3.97 Å and in none at 4.19 Å. The spins form alternating (001) layers, 3.7 Å apart.", "This is the lowest state found from 18 collinear starts. The list's distances and energies, per Fe, are from rougher runs with fewer k-points, on the structure relaxed from parallel spins. With the two compared states relaxed and with the full k-points, this state lies 45 meV per Fe below parallel spins. The list leaves out further states, from +97 up."]}}